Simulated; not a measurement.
{"title": "The resistivity that dilute O adds to NiAl", "method": "Plane-wave PAW DFT in our DFT code, at 570 eV with a Fermi–Dirac smearing of 0.1 eV. In a small cell of 64 sites, r²SCAN relaxed each defect from one or more shaken starts with no symmetry, and the lowest end was searched for lower electronic and magnetic states in each functional but LAK, which is run without spin, and only where r²SCAN finds no moment. A moment that gains under 0.01 eV is dropped. That form, and up to two within 0.2 eV of it, were then relaxed with their symmetry held in a large cell of 216 sites at the crystal's own lattice, which chose between them. The resistivity is that of a lone defect in the infinite metal, to all orders in the large cell's self-consistent potential (on 3×3×3 k-points), and is averaged over its equivalent sites and orientations. One at.% is one defect for each 100 of the crystal's atoms. At the Al site, a separate search in that small cell began with the guest in holes beside the empty site, or in the place of an unlike neighbour that had moved onto it. A few of its lowest new ends were further starts, and were ranked in the large cell too. One is taken if it's lower by about 0.02 eV or more. At the Al site, a lower form of another sort, with the guest well off that site or a host atom off its own, is given separately, as a pair. Its gain is from the final runs, while the energies of the next lowest ends are the relaxations', so the two can differ. PBEsol, RPBE and LAK take the same structure, scaled to their own volume of the crystal. It's the cold, dilute limit, with no phonons, clusters or Kondo effect, and with no spin–orbit coupling unless that is named.", "our tests": "In our r²SCAN tests on about ten symmetric defects in six good metals, a denser mesh or a smearing of 0.04 eV changed the resistivity by at most 2%, and a cell of half the size by at most 4% (or 5% for one very weak scatterer). On 28 impurities' places, about twice as many fresh starts of the same kinds found nothing lower by more than about 0.01 eV, but other kinds of start often did. The functionals' spread is no bound on the error. Every guest between the sites also had a separate search, which began with it in a host atom's place. That found a lower form for about one in twelve, all in compounds, and their records give that form or tell of it. About half of all the guests between the sites also had a wider search in VASP, which led to a form lower than ours for about 4% of them, so some of the rest probably have one too. Where H, B, C, N, O, F, P, S, Cl or Ar stands for a host atom, it was also searched from farther off that site. That found a lower form or pair at about one site in five, as their records say. Other guests had that search only in a few roomy hosts. About 600 of the searched sites also had a wider search in VASP, which led to a still lower form or pair at about 4% of them, so some of the rest probably have one too.", "lab check": "This method passed its lab check on elemental metals. The main method differed from the measured residual resistivities of 67 solutes and vacancies, in 12 elemental metals, by 30% on average, where our limit for passing is 35%. The 6 vacancies were off by a factor of 1.6 on average (5 too high), and the 12 solutes in cobalt by a factor of 1.6 on average (11 too low). The worst was a magnetic solute, too low by a factor of 4.9 in r²SCAN, but within a quarter in three other functionals. The main method differed from 6 less certain values, among them Ru's only two, by a factor of 2.3 on average. We found no measurement for Rh, Ir or a compound.", "host": {"formula": "NiAl", "structure": "CsCl type", "space group": "Pm-3m (221)", "a, b and c in r²SCAN, Å": [2.864, 2.864, 2.864]}, "defects": [{"defect": "O between the sites", "the added resistivity in the dilute limit, in µΩ·cm per at.%, as a mean over directions": {"r²SCAN": 11.1, "PBEsol": 10.9, "RPBE": 11.0, "LAK": 11.5}, "the methods' range, as % of their mean": 5, "that resistivity from the small cell, in r²SCAN": {"relaxed": 11.4}, "the relaxed defect, in r²SCAN": {"nearest atoms' distances from it, Å (and those of their sites in the perfect crystal)": ["2 Al at 1.77 (1.60)", "2 Ni at 1.92 (1.60)"], "largest move of a host atom, Å": 0.32, "swelling of the crystal at a fixed number of sites, Å³, from the stress": 12.1}, "search": {"starts": 5, "of which ended in this form": 5}}, {"defect": "O bound to a vacancy on the Ni site", "the added resistivity in the dilute limit, in µΩ·cm per at.%, as a mean over directions": {"r²SCAN": 12.0, "PBEsol": 11.8, "RPBE": 11.8, "LAK": 12.4}, "the methods' range, as % of their mean": 5, "that resistivity from the small cell, in r²SCAN": {"relaxed": 12.3, "with the host's atoms left on their sites": 10.9}, "the relaxed defect, in r²SCAN": {"nearest atoms' distances from it, Å (and those of their sites in the perfect crystal)": ["1 Ni at 1.97 (1.67)", "4 Al at 1.98 (2.04)"], "largest move of a host atom, Å": 0.29, "distance from the site's middle, Å": 1.19, "swelling of the crystal at a fixed number of sites, Å³, from the stress": 1.3, "Bader charge, e": -1.77, "host atoms' median Bader charges, e": {"Ni": -1.94, "Al": 1.94}}, "search": {"starts": 6, "of which ended in this form": 6}}, {"defect": "O bound to a vacancy on the Al site", "the added resistivity in the dilute limit, in µΩ·cm per at.%, as a mean over directions": {"r²SCAN": 11.4, "PBEsol": 11.4, "RPBE": 11.5, "LAK": 11.6}, "the methods' range, as % of their mean": 2, "that resistivity from the small cell, in r²SCAN": {"relaxed": 11.6, "with the host's atoms left on their sites": 11.6}, "the relaxed defect, in r²SCAN": {"nearest atoms' distances from it, Å (and those of their sites in the perfect crystal)": ["1 Al at 1.78 (1.59)", "4 Ni at 2.05 (2.03)"], "largest move of a host atom, Å": 0.18, "distance from the site's middle, Å": 1.27, "swelling of the crystal at a fixed number of sites, Å³, from the stress": 0.8}, "search": {"starts": 8, "of which ended in this form": 5, "next lowest ends, in r²SCAN": [{"eV higher, in the large cell": 0.0, "nearest atoms": {"Ni": 2, "Al": 3}, "shortest distance, Å": 1.87}, {"eV higher, in the large cell": 0.12, "nearest atoms": {"Al": 3, "Ni": 2}, "shortest distance, Å": 1.83}]}, "doubts": ["Some of these results are doubtful; see the notes after them."], "notes_on_the_results": {"doubts": ["In r²SCAN it's only metastable, since the same atoms are 1.24 eV lower as a pair: O at a vacancy of Ni, near Ni on the Al site.", "Another form lies within 0.04 eV, and may be the real one."]}}], "lower pairs": [{"defect": "O at a vacancy of Ni, near Ni on the Al site", "the added resistivity in the dilute limit, in µΩ·cm per at.%, as a mean over directions": {"r²SCAN": 15.8, "PBEsol": 15.4, "RPBE": 15.5, "LAK": 16.3}, "the methods' range, as % of their mean": 6, "its energy less that of O bound to a vacancy on the Al site, which has the same atoms, eV": {"r²SCAN": -1.24, "PBEsol": -1.39, "RPBE": -1.19}, "that resistivity from the small cell, in r²SCAN": {"relaxed": 16.0}, "the relaxed defect, in r²SCAN": {"nearest atoms' distances from it, Å (and those of their sites in the perfect crystal)": ["1 Al at 1.95 (2.05)", "1 Ni at 1.96 (1.68)", "1 Al at 1.97 (2.03)", "2 Al at 1.99 (2.04)"], "largest move of a host atom, Å": 2.42, "distance from the site's middle, Å": 3.32, "its distance from the nearest site, which is Ni's, Å": 1.19, "host atoms that moved over 1 Å": ["Ni by 2.42 Å, to 0.06 Å from the nearest site, which is Al's"], "swelling of the crystal at a fixed number of sites, Å³, from the stress": -2.2, "Bader charge, e": -1.76, "host atoms' median Bader charges, e": {"Ni": -1.94, "Al": 1.94}}, "search": {"starts": 8, "of which ended in this form": 1, "next lowest ends, in r²SCAN": [{"eV higher, in the large cell": 1.27, "nearest atoms": {"Al": 1, "Ni": 4}, "shortest distance, Å": 1.78}]}}], "where it sits": {"about": "Each place's energy over the lowest one's, in eV, with any host atom that it replaces returned to the crystal. Vibrations are left out, and this doesn't say how much dissolves. Those of the lower pairs that have a displaced host atom are left out of all this, and can be the lowest near a bound. The energies depend on the host's chemical potentials, and are given at the two outer bounds, where one of its own point defects costs nothing. A compound that forms a second phase first can stop an eV or more short of either. A functional is left out if those defects lack it, or if in it they would form by themselves. A place that is lowest at both bounds is lowest at any composition, and otherwise these don't settle it.", "at the bound that is rich in Ni": {"between the sites": {"r²SCAN": 0.44, "PBEsol": 0.45, "RPBE": 0.37}, "bound to a vacancy on the Ni site": {"r²SCAN": 0.0, "PBEsol": 0.0, "RPBE": 0.0}, "bound to a vacancy on the Al site": {"r²SCAN": 1.21, "PBEsol": 1.35, "RPBE": 1.15}}, "at the bound that is rich in Al": {"between the sites": {"r²SCAN": 1.47, "PBEsol": 1.44, "RPBE": 1.28}, "bound to a vacancy on the Ni site": {"r²SCAN": 0.0, "PBEsol": 0.0, "RPBE": 0.0}, "bound to a vacancy on the Al site": {"r²SCAN": 3.26, "PBEsol": 3.35, "RPBE": 2.96}}, "halfway between those": {"between the sites": {"r²SCAN": 0.95, "PBEsol": 0.94, "RPBE": 0.83}, "bound to a vacancy on the Ni site": {"r²SCAN": 0.0, "PBEsol": 0.0, "RPBE": 0.0}, "bound to a vacancy on the Al site": {"r²SCAN": 2.23, "PBEsol": 2.35, "RPBE": 2.06}}}, "series": ["The resistivity of O between the sites in conductors for wiring", "The resistivity of foreign atoms between the sites of NiAl", "The resistivity of O in place of an atom in conductors for wiring", "The resistivity of foreign atoms on the Ni site of NiAl", "The resistivity of foreign atoms on the Al site of NiAl", "The resistivity of O paired with a vacancy or a displaced atom in conductors for wiring"], "structures, in r²SCAN": {"crystal": {"primitive vectors, Å": [[2.864, 0.0, 0.0], [0.0, 2.864, 0.0], [0.0, 0.0, 2.864]], "atoms, Å": ["Ni 0 0 0", "Al 1.432 1.432 1.432"], "supercell, in primitive vectors": [[3, 3, 3], [-3, 3, -3], [-3, -3, 3]]}, "O between the sites": {"place in the crystal, Å": [0.0, 0.709, 1.432], "nearest atoms, from there": ["O 0 0 0", "Al -1.571 0.809 0", "Al 1.571 0.809 0", "Ni 0 -0.862 -1.715", "Ni 0 -0.862 1.715", "Al 1.459 -2.192 0", "Al -1.459 -2.192 0", "Ni 0 2.305 -1.519", "Ni 0 2.305 1.519", "Ni 2.861 -0.725 -1.428", "Ni 2.861 -0.725 1.428", "Ni -2.861 -0.725 -1.428", "Ni -2.861 -0.725 1.428", "Al -1.43 0.736 2.891", "Al 1.43 0.736 2.891", "Al 1.43 0.736 -2.891", "Al -1.43 0.736 -2.891", "Ni 0 -3.575 1.428", "Ni 0 -3.575 -1.428", "Ni 2.846 2.179 -1.469", "Ni -2.846 2.179 -1.469", "Ni -2.846 2.179 1.469", "Ni 2.846 2.179 1.469", "Al -1.421 3.617 0", "Al 1.421 3.617 0"]}, "O bound to a vacancy on the Ni site": {"place in the crystal, Å": [0.0, 0.0, 0.0], "nearest atoms, from there": ["O 0 1.192 0", "Al -1.39 1.386 1.39", "Al 1.39 1.386 1.39", "Al 1.39 1.386 -1.39", "Al -1.39 1.386 -1.39", "Al 1.41 -1.43 -1.41", "Al 1.41 -1.43 1.41", "Al -1.41 -1.43 -1.41", "Al -1.41 -1.43 1.41", "Ni 0 -2.892 0", "Ni 2.935 -0.01 0", "Ni -2.935 -0.01 0", "Ni 0 -0.01 2.935", "Ni 0 -0.01 -2.935", "Ni 0 3.157 0", "Ni 2.831 -0.007 2.831", "Ni 2.831 -0.007 -2.831", "Ni -2.831 -0.007 2.831", "Ni -2.831 -0.007 -2.831", "Ni 0 2.843 -2.856", "Ni 2.856 2.843 0", "Ni -2.856 2.843 0", "Ni 0 2.843 2.856", "Ni 0 -2.858 2.854", "Ni 0 -2.858 -2.854", "Ni 2.854 -2.858 0", "Ni -2.854 -2.858 0"]}, "O bound to a vacancy on the Al site": {"place in the crystal, Å": [1.432, 1.432, 1.432], "nearest atoms, from there": ["O 0 1.271 0", "Ni 1.446 1.382 -1.446", "Ni -1.446 1.382 -1.446", "Ni -1.446 1.382 1.446", "Ni 1.446 1.382 1.446", "Ni 1.441 -1.44 -1.441", "Ni 1.441 -1.44 1.441", "Ni -1.441 -1.44 -1.441", "Ni -1.441 -1.44 1.441", "Al 0 -2.807 0", "Al 2.868 -0.039 0", "Al -2.868 -0.039 0", "Al 0 -0.039 2.868", "Al 0 -0.039 -2.868", "Al 0 3.048 0", "Al 0 -2.861 2.862", "Al 0 -2.861 -2.862", "Al 2.862 -2.861 0", "Al 2.862 -0.002 2.862", "Al 2.862 -0.002 -2.862", "Al -2.862 -0.002 2.862", "Al -2.862 -2.861 0", "Al -2.862 -0.002 -2.862", "Al 0 2.876 -2.882", "Al 2.882 2.876 0", "Al -2.882 2.876 0", "Al 0 2.876 2.882"]}, "O at a vacancy of Ni, near Ni on the Al site": {"place of the site that lost its atom, Å": [1.432, 1.432, 1.432], "nearest atoms, from there": ["Ni -0.027 -0.041 0.041", "Ni -1.419 1.43 -1.43", "Ni 1.433 1.429 -1.429", "Ni 1.438 -1.438 -1.436", "Ni 1.438 1.436 1.438", "Ni 1.491 -1.455 1.455", "Ni -1.441 -1.46 -1.527", "Ni -1.441 1.527 1.46", "Al -2.661 -0.063 0.063", "Al -0.023 -0.039 2.734", "Al -0.023 -2.734 0.039", "Al 2.813 -0.001 0.001", "Al 0.009 -0.001 -2.815", "Al 0.009 2.815 0.001", "O -2.62 -1.441 1.441", "Al -2.831 -0.039 2.834", "Al -2.831 -2.834 0.039", "Al 0.004 -2.854 2.854", "Al -0.001 2.86 -2.86", "Al 2.866 2.863 0.001", "Al 2.866 -0.001 -2.863", "Al -2.863 2.87 0", "Al -2.863 0 -2.87", "Al 2.876 -2.872 -0.005", "Al 2.876 0.005 2.872", "Al 0.015 -2.875 -2.875", "Al 0.015 2.875 2.875", "Ni -4.259 -1.421 -1.41", "Ni -4.259 1.41 1.421", "Ni -1.415 -4.359 1.428", "Ni -1.415 -1.428 4.359", "Al -2.817 -2.825 2.825", "Ni -4.58 -1.429 1.429", "Ni -4.277 -4.294 1.436", "Ni -4.277 -1.436 4.294"]}}, "run_times": ["r²SCAN relaxation of the perfect crystal in our DFT code (2 atoms): 6 s on 8 vCPUs (AMD EPYC).", "r²SCAN relaxations from several starts, without symmetry, in our DFT code, 5 runs (64 to 65 atoms): 273 to 1,094 s each on 16 vCPUs (AMD EPYC).", "r²SCAN search for lower electronic states in our DFT code, 4 runs (64 to 65 atoms): 211 to 399 s each on 16 vCPUs (AMD EPYC).", "PBEsol stresses of the perfect crystal, for its volume, in our DFT code (2 atoms): 8 s on 8 vCPUs (AMD EPYC).", "PBEsol search for lower electronic states in our DFT code, 4 runs (64 to 65 atoms): 84 to 209 s each on 16 vCPUs (AMD EPYC, Intel Xeon 6975P-C).", "RPBE stresses of the perfect crystal, for its volume, in our DFT code (2 atoms): 9 s on 8 vCPUs (AMD EPYC).", "RPBE search for lower electronic states in our DFT code, 4 runs (64 to 65 atoms): 85 to 164 s each on 16 vCPUs (AMD EPYC).", "r²SCAN relaxation in our DFT code, 6 runs (216 to 217 atoms): 152 to 808 s each on 16 vCPUs (AMD EPYC, Intel Xeon 6975P-C).", "r²SCAN residual resistivity in our DFT code, 10 runs (64 to 217 atoms): 40 to 491 s each on 16 vCPUs (AMD EPYC).", "PBEsol residual resistivity in our DFT code, 4 runs (216 to 217 atoms): 163 to 941 s each on 16 vCPUs (AMD EPYC).", "RPBE residual resistivity in our DFT code, 4 runs (216 to 217 atoms): 178 to 399 s each on 16 vCPUs (AMD EPYC).", "LAK stresses of the perfect crystal, for its volume, in our DFT code (2 atoms): 10 s on 8 vCPUs (AMD EPYC).", "LAK residual resistivity in our DFT code, 3 runs (216 to 217 atoms): 231 to 284 s each on 16 vCPUs (AMD EPYC).", "r²SCAN single point on the perfect supercell in our DFT code, 2 runs (64 to 216 atoms): 8 to 15 s each on 16 vCPUs (AMD EPYC).", "PBEsol single point on the perfect supercell in our DFT code (216 atoms): 15 s on 16 vCPUs (AMD EPYC).", "RPBE single point on the perfect supercell in our DFT code (216 atoms): 14 s on 16 vCPUs (AMD EPYC).", "r²SCAN stresses of the perfect crystal, for its volume, in our DFT code (2 atoms): 9 s on 8 vCPUs (AMD EPYC).", "LAK residual resistivity in our DFT code, in which at least one calculation stopped for want of memory: 325 s on 16 vCPUs (AMD EPYC).", "LAK residual resistivity in our DFT code (216 atoms): 28 s on one H100."]}